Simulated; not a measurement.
{"formula": "Sr8PtAu2", "space_group": "C2/m", "property": "Bader charges", "method": {"name": "r²SCAN, with Bader's analysis of the density", "program": "our DFT code", "known_error": "In our tests on over 100 crystals, our DFT code's and VASP's mean charges of an element differed by 0.01 e in the median, and by about 0.3 e at most, in perchlorates, where our DFT code's match a calculation with all the electrons."}, "notes": ["Sites are numbered by element in the order of the structure's list, and are given only where an element's atoms differ by 0.05 e or more.", "A Bader charge is not an oxidation state: in a salt it's usually smaller, and in an alloy it also counts how the atoms share the space.", "Our own script averages the atoms' charges, and gives any maximum of the density on a bond between two like atoms of a non-metal or metalloid to those atoms.", "Electrons between the atoms, as in an electride, count as an atom's unless the density has a maximum there.", "The values leave out spin–orbit coupling."], "structure": {"cell": {"a": 13.453, "b": 9.691, "c": 7.443, "beta": 107.92}, "sites": [["Sr", "4i", 0.1353, 0, 0.7529], ["Sr", "4i", 0.421, 0, 0.2324], ["Sr", "8j", 0.1439, 0.2042, 0.2524], ["Pt", "2a", 0, 0, 0], ["Au", "4i", 0.3152, 0, 0.5565]], "relaxed_in": "r²SCAN", "starting_structure": "a calculated one from the Alexandria database"}, "values": {"mean_charges_e": {"Sr": 0.97, "Pt": -2.77, "Au": -2.48}, "charges_of_unlike_sites_e": {"Sr1": 0.81, "Sr2": 0.91, "Sr3": 1.07}, "mean_basin_volumes_Å3": {"Sr": 34.0, "Pt": 62.6, "Au": 63.7}}, "ground_state": {"method": "r²SCAN", "program": "our DFT code", "energy_above_hull_meV_per_atom": 20, "magnetic_order": "none"}, "run_times": {"this_property": ["Our DFT code, r²SCAN single point with Bader charges (11 atoms, 196 k-points): 19 s on 16 vCPUs (AMD EPYC)."]}}